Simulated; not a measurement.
{"formula": "ZrO2", "space_group": "P4_2/nmc", "property": "point defect", "of": {"defect": "interstitial Ar"}, "method": {"name": "HSE06 supercell at one k-point, with the atoms relaxed from where r²SCAN left them after a search in PBEsol, and corrected for its size, with r²SCAN's changes of energy in a larger supercell of 144 atoms", "program": "VASP 6.6.1, with our DFT code for the band gap and the permittivities, and pydefect 0.10.1 for the correction", "known_error": "This sort of defect wasn't checked systematically, but donors' levels deeper than 0.1 eV were 0.3 eV from measured ones on average, and anion vacancies' 0.5 eV; those tests had no larger supercell and no relaxation in the hybrid. This method failed a later check on impurities of many sorts, though it would have passed without the cases in Ge. It missed 11 of 52 measured levels, and we allowed at most a fifth. With each missed one put at a band edge, it was off by 17% of the gap on average, and a guess of mid-gap by 24%. That leaves out 54 more, which it hadn't settled or hadn't been run for. Of the 33 in hosts other than Ge it missed 2, and was off by 9%, against that guess's 24%."}, "notes": ["Charges from +4 to −2 were calculated, in a supercell of 60 atoms whose images lie 9.6 Å apart. There, at one mean-value k-point, away from Γ, VASP relaxed 18 defect structures with PBEsol, and then, with r²SCAN, the best at each charge that the defect held. A relaxation stops, often at its first step in the second functional, once it is predicted to gain under 4 meV more in the first or 8 meV in the second, and that gain is counted. One that runs out of steps may have up to 50 meV left. The size correction (after Kumagai and Oba) uses a static permittivity of 18 to 75 by axis.", "Each charge's spin was chosen at a k-point that splits degenerate levels, and in PBEsol unless another came close there, so a higher one may be the true one. Only its likeliest places were calculated, so a lower one may have been missed. Only the nearest neighbours are listed, so longer bonds may be left out.", "The remaining notes are on the crystal's structure and ground state.", "The gap in r²SCAN is typically 20 to 30% too narrow, by our tests."], "caution": "Some of these results are doubtful; see the notes after them.", "values": {"host_band_gap_eV": 5.72, "stable_charges": [4, 2, 0, -1], "further_charges_may_be_stable": true, "transition_levels": [{"charges": "+4/+2", "above_valence_band_eV": 1.67, "below_conduction_band_eV": 4.05}, {"charges": "+2/0", "above_valence_band_eV": 2.21, "below_conduction_band_eV": 3.51}, {"charges": "0/-1", "above_valence_band_eV": 5.35, "below_conduction_band_eV": 0.37}], "capture_of_a_carrier": {"charge_before": -1, "captures": "hole", "zero_phonon_line_eV": 5.35, "relaxation_energy_eV": 0.43, "mean_phonon_energy_meV": null, "huang_rhys_factor": null, "classical_barrier_to_nonradiative_capture_eV": null, "emission_peak_if_radiative_eV": 4.92, "emission_width_at_300_K_eV": 0.35}}, "structure": {"origin_choice": 2, "cell": {"a": 3.601, "c": 5.228}, "sites": [["Zr", "2a", 0.75, 0.25, 0.75], ["O", "4d", 0.25, 0.25, 0.0532]], "relaxed_in": "r²SCAN", "starting_structure": "a calculated one from the Materials Project"}, "ground_state": {"method": "r²SCAN", "program": "our DFT code", "energy_above_hull_meV_per_atom": 27, "magnetic_order": "none"}, "notes_on_the_results": {"notes": ["Where this defect is positive or negative, the Ar atom itself probably stays neutral, and the carriers lie mostly on the host's atoms, so those levels aren't Ar's own. It wasn't tested whether the same distortion would hold them without the Ar, and no barrier to it was calculated.", "VASP then relaxed the perfect cell and seven of the defect's structures in HSE06, on the same lattice. The perfect cell's atoms hardly moved. The valence-band top is the perfect cell's highest level, moved by r²SCAN's step from its k-point to the true top. The gap of 5.72 eV is HSE06's by our DFT code on r²SCAN's structure, plus the 0.01 eV by which relaxing widened it at the cell's k-point.", "A charge of −2 isn't counted, since in r²SCAN the last carrier at −2 lies on the host, and is repelled by the defect.", "With r²SCAN, VASP also relaxed the states that are stable or nearly so in a larger supercell, of 144 atoms whose images lie 12.7 Å apart, and corrected them likewise. That changed their energies by −0.52 eV at +4, −0.48 eV at +3, −0.42 eV at +2, −0.24 eV at +1, −0.06 eV at 0, +0.04 eV at −1 and −0.05 eV at −2. HSE06 wasn't run in that cell, and its energies at those charges are given the same changes. A still larger cell might move a level by up to as much again, either way.", "As the Fermi level rises through the gap, the defect's charge seems to go from +4 to +2, then 0, then −1, then −2. (+4/+2) lies 1.67 eV above the valence-band top and 4.05 eV below the conduction-band bottom. It takes more than one electron at once (negative U), and there the charge +3 lies 0.64 eV higher. (+2/0) lies 2.21 eV above the valence-band top and 3.51 eV below the conduction-band bottom. It takes more than one electron at once (negative U), and there the charge +1 lies 0.90 eV higher. (0/−1) lies 5.35 eV above the valence-band top and 0.37 eV below the conduction-band bottom. (−1/−2) isn't settled, and came out 5.52 eV above the valence-band top and 0.20 eV below the conduction-band bottom.", "Counting from the valence-band top, the study from r²SCAN's energies, in HSE06's gap of 5.71 eV on r²SCAN's structure, has (+4/+2) at 1.59 eV; (+2/0) at 2.11 eV; (0/−1) at 5.15 eV; (−1/−2) at 5.35 eV. Not all of that study's levels are settled.", "At a charge of 0, it has 8 O at 2.41 to 2.47 Å and 6 Zr at 2.68 to 2.85 Å. At a charge of −1, with one unpaired electron and 77% of the atoms' spin on four Zr, it has 8 O at 2.40 to 2.48 Å and 6 Zr at 2.67 to 2.82 Å. At a charge of −2, with two unpaired electrons and 83% of the atoms' spin on six Zr, it has 8 O at 2.41 to 2.47 Å and 6 Zr at 2.64 to 2.79 Å. At a charge of +2, it has 7 O at 2.35 to 2.86 Å and 3 Zr at 2.50 to 2.57 Å, and one O atom has moved 1.5 Å away from it. At a charge of +4, it has 6 O at 2.43 to 2.66 Å and 2 Zr at 2.44 to 2.47 Å, and 2 O atoms have moved 1.3 Å away from it.", "The defect's own relaxation in HSE06 gained 0.07 eV at +4, 0.06 eV at +3, 0.04 eV at +2, 0.02 eV at +1, 0.01 eV at 0, 0.01 eV at −1 and 0.01 eV at −2.", "At a charge of −1 the defect can capture a hole from the valence-band top, which frees 5.35 eV. The atoms then move, by 0.6 amu^½ Å in mass-weighted distance, and give 0.43 eV to phonons, so the emission peaks at 4.92 eV. Of that relaxation, 0.35 eV is the correction for the cell's size, mostly for the ions' polarisation beyond it. The motion and its forces are only those within the cell. They relax too little within the cell for the phonons' energy to be told from noise, but by a classical estimate the band is 0.35 eV wide at half its height at 300 K. As it came, that energy is 72 meV, for a Huang–Rhys factor of 6.0, which is only for information. The two states' parabolas cross 14.0 eV up, which is the classical barrier to capture without light. Any error in HSE06's gap passes into these energies. With so little relaxation the barrier can't be told from noise either. In our one test, HSE06 put the emission of C in GaN 0.6 eV too low.", "That near the conduction-band bottom, and at so high a charge, (−1/−2) may not lie in the gap at all, given the error of the correction for the cell's size.", "HSE06 often makes so wide a gap too narrow, by a few tenths of an eV or, in the widest, by over 2 eV, so levels may lie further from one edge or both than is given, and one just inside the true gap may be missed.", "The functionals r²SCAN and HSE06 agree that this defect can turn positive (a donor level) or negative (an acceptor level), and that it is stable at a charge of +4, +2, 0 and −1. A level counts here however deep it is, and needn't dope the crystal. Further charges may be stable in each. The defect has no settled list of charges in DD-RSH-CAM. Of the levels that can be compared, (+4/+2) differs most: r²SCAN, HSE06 and DD-RSH-CAM put it 28%, 29% and 34% of the way up their gaps, and differ by 6% of the gap. These results aren't independent: each hybrid starts from r²SCAN's structures and spins and tries no other charge, and r²SCAN takes HSE06's band edges.", "Across a series of dopants between the atoms in this crystal, r²SCAN, HSE06 and DD-RSH-CAM mostly agree on the trend of the levels that all three give as values. Among 11 dopants, 33 pairs of those levels have the same charges and lie at least 5% of the gap apart in some functional, and all three put 28 of these pairs in the same order. That leaves out any level that one of them doesn't settle, on which they may agree less. On whether a dopant can turn positive, negative, both or neither anywhere in the gap, they agree for 10 of the 11 whose stable charges all three give.", "The remaining notes are on the crystal's structure and ground state.", "The crystal lies 27 meV per atom above another structure of this formula, a measured one (COD 2300296) in space group P2_1/c."]}, "run_times": {"this_property": ["Our DFT code, r²SCAN single point (6 atoms, 150 k-points): 6 s on 4 vCPUs (Intel Xeon).", "Our DFT code, HSE06 single point with band energies (6 atoms, 72 k-points, bands at 4 k-points): 11 s on 16 vCPUs (AMD EPYC).", "Our DFT code, r²SCAN single point with band energies (6 atoms, 256 k-points, bands at 4 k-points): 9 s on 4 vCPUs (Intel Xeon).", "Our DFT code, r²SCAN DFPT Γ-point phonons, permittivity and Born charges with their ground state (6 atoms, 150 k-points, further k-points of its own for the field's response): 19 s on 4 vCPUs (AMD EPYC).", "pydefect, finite-size charge corrections, 35 runs: 1 to 3 s each on 4 vCPUs, summing to 81 s.", "Its runs, timed or not, include those on the perfect crystal, and the semilocal search for the defect's structures."]}}